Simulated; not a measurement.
{"property": "adsorption energy", "adsorbate": "ScCp3", "adsorbate_name": "tris(cyclopentadienyl)scandium", "adsorbate_formula": "C15H15Sc", "surface": "α-cristobalite SiO₂(101) with 4.9 single silanols per nm²", "series": ["Adsorption of the compounds MCp3 on α-cristobalite SiO₂(101) with 4.9 single silanols per nm², changing the central atom M", "Adsorption of ScCp3 on the metals, nitrides and oxides that meet in selective deposition, changing the surface"], "definition": "The energy of the slab with one adsorbate, less those of the relaxed clean slab and the free adsorbate, so that a negative one means binding. It has no zero-point, thermal or spin–orbit term.", "method": "Plane-wave PAW DFT, with a dipole correction and Gaussian smearing of 0.01 eV, extrapolated to none. r²SCAN+rVV10 relaxed the slabs at a cutoff of 570 eV with the Γ point. rev-vdW-DF2, RPBE-D3, HSE06-D3 and ωB97M-V are self-consistent single points on those structures, at 510 eV (570 for ωB97M-V). D3 is the dftd3 library's, with zero damping for RPBE and Becke–Johnson damping for HSE06. The free adsorbate is in a box, at Γ, relaxed from a conformer that the learned potential OrbMol chose. The DFT code's cutoffs are the middle of a smooth edge, and its single points have its search for lower electronic states. The slab's runs have no spin, and that with the adsorbate was tested for a magnetic state.", "slab": "The slab was cut from the bulk crystal, with two sheets of tetrahedra. Its lowest layers are held at the bulk's places, and their cut bonds are capped with H. Its top was annealed with the learned potential PET-MAD-S 1.6, and r²SCAN+rVV10 then chose among several forms. Its cell has 64 O, 32 Si and 16 H, and one adsorbate on one side, which is 0.61 per nm².", "search": "The learned potential PET-MAD with D3 and another learned potential proposed poses from 240 starts and 48 further moves. DFT took a few steps in 14 trials, and went on to relax 4. The search was for the whole molecule, and didn't look for its reactions, whose products may lie much lower. A further search with PET-MAD, from 80 more starts, let the molecule's ligands slip on its metal, and DFT's trials include its best whole poses. Starts were put in contact, so a barrier may lie between the gas and a structure here.", "known_errors": "Against 14 measured energies of small molecules on hydroxylated silica, r²SCAN+rVV10 failed our check. It missed them by 0.51 eV on average (95% of their mean), mostly binding too strongly, and changes between like cases by 0.30 eV (326%). The other methods' errors in the energies were 83% in rev-vdW-DF2, 78% in RPBE-D3, 101% in HSE06-D3 and 93% in ωB97M-V. All but one of those cases set a powder against the best site of a small patch of glass, which has deep hollows and strained Si. They leave out additions across a Si–O bond, by a rule made after the first results. On quartz, the one crystal, r²SCAN+rVV10's error was 5%. None of those adsorbates had Sc. In 76 adsorptions of molecules on silicon and, less often, its oxide and nitride, mostly weak ones, the mean differences from our values corrected to CCSD(T) were 8% (0.05 eV) for r²SCAN+rVV10, 10% for rev-vdW-DF2, 12% for ωB97M-V, 15% for RPBE-D3 and 17% for HSE06-D3. In 70 random cases, two searches that were at least as thorough as this one differed by over 0.05 eV in five (by up to 1.2 eV, or about 50%), and in a sixth only one of them found a minimum with the molecule whole. So a lower structure is missed in a few per cent or more. In 25 cases, 1.3 to 2 times the area moved the energy by 0.02 eV on average (1%), and 0.19 at most. In 27 cases on nine crystalline faces, a slab half as thick again moved it by 0.01 eV on average (1%) and 0.08 at most, but on rutile TiO₂(110) the thickness moved it by up to 0.3 eV (12%).", "notes": ["A ligand has slipped or loosened, so that 11 of the molecule's 15 Sc–C bonds are still near a normal length."], "doubts": ["Some of these results are doubtful; see the notes after them."], "adsorption_energy_eV": {"r²SCAN+rVV10": -1.23, "rev-vdW-DF2": -1.09, "RPBE-D3": -1.1, "HSE06-D3": -1.34, "ωB97M-V": -1.28}, "agreement": "The 5 functionals agree on the sign. They span 0.25 eV, or 20% of r²SCAN+rVV10's value.", "in_r²SCAN+rVV10": {"geometry": {"about": "A bond here is a distance within 0.4 Å of the sum of two covalent radii, or 0.3 Å with H.", "binding": "Its Sc is bonded to 1 O of the surface. Within the adsorbate 2 Sc–C bonds opened.", "bonds_to_the_surface": {"adsorbate Sc (which had bonds to 15 C) to surface O (which had bonds to 1 H and 1 Si)": {"ang": [2.33], "bond_index_ICOBI": [0.26]}}, "height_of_its_lowest_C_over_the_outermost_O_ang": 0.72, "its_most_changed_bonds_free_and_adsorbed_ang": {"Sc–C": [[2.58, 3.979], [2.652, 3.985], [2.524, 3.127], [2.579, 3.141]], "C–C": [[1.407, 1.43], [1.417, 1.395], [1.406, 1.421], [1.406, 1.415]]}, "largest_move_in_the_slab_but_for_H_ang": {"O": 0.44}, "shortest_distance_to_its_periodic_images_ang": 5.41}, "parts_of_the_energy_eV": {"straining_the_slab": 0.32, "straining_the_adsorbate": 0.74, "between_its_periodic_images_without_the_slab": -0.02, "joining_the_two_in_those_shapes": -2.27}, "rVV10's_term_within_the_whole_eV": -0.58, "bader_charges_e": {"net_on_the_adsorbate's_atoms": 0.04, "at_its_closest_bonds_before_and_after": {"adsorbate Sc (which had bonds to 15 C)": [1.8, 1.82], "surface O (which had bonds to 1 H and 1 Si)": [-1.45, -1.46]}}, "dipole_of_the_free_adsorbate_debye": 0.02, "shift_of_the_vacuum_level_on_adsorption_eV": 0.03, "other_relaxed_structures": [{"binding": "Its Sc is bonded to 1 O of the surface.", "closest_bonds": ["adsorbate Sc (which had bonds to 15 C) to surface O (which had bonds to 1 H and 1 Si), 2.41 Å"], "energy_from_the_same_zero_eV": -1.18}], "structure": {"about": "In Å, from the slab's nearest atom, with z along the outward normal.", "cell_ang": [[12.857, 0.0, 0.0], [-2.052, 12.692, 0.0], [0.0, 0.0, 29.0]], "adsorbate": ["Sc 1.71 1.16 1.82", "C -0.69 1.78 2.17", "C -0.65 0.37 2.32", "C 0.15 0.08 3.44", "C 0.60 1.30 4.00", "C 0.07 2.35 3.21", "H -1.21 2.33 1.39", "H -1.16 -0.36 1.71", "H 0.37 -0.91 3.82", "H 1.23 1.42 4.86", "H 0.26 3.41 3.34", "C 1.03 3.86 0.37", "C 2.26 3.32 0.84", "C 2.69 4.12 1.94", "C 1.74 5.12 2.14", "C 0.71 4.96 1.17", "H 0.45 3.50 -0.46", "H 2.93 2.71 0.24", "H 3.61 4.00 2.50", "H 1.76 5.88 2.92", "H -0.20 5.55 1.11", "C 3.12 -0.86 1.68", "C 3.77 0.11 0.88", "C 4.23 1.13 1.74", "C 3.84 0.81 3.06", "C 3.18 -0.44 3.02", "H 2.67 -1.77 1.32", "H 3.89 0.09 -0.19", "H 4.76 2.02 1.43", "H 4.04 1.40 3.94", "H 2.78 -0.97 3.87"], "nearest_atoms_of_the_slab": ["H 0.00 0.00 0.00", "H 2.23 5.88 -0.03", "O 2.31 1.77 -1.79", "O 0.87 0.37 -0.21", "H 2.01 -3.36 -0.37", "O 3.42 -1.53 -2.17", "O -2.93 3.21 -0.37", "O -0.32 1.63 -2.18", "O -1.41 4.91 -1.74", "O 1.07 5.08 -2.62", "O -2.53 -0.21 -0.71", "O 4.39 -3.19 -0.42", "O 6.49 2.99 -0.69", "O 3.45 4.15 -2.28", "H -2.85 0.68 -0.51", "Si 3.33 2.60 -2.73", "O 5.99 -1.42 -1.71", "O 1.10 -3.42 -0.70", "Si 1.02 0.83 -1.79", "H -3.80 3.31 0.04", "H 6.21 3.90 -0.55", "O 2.71 6.28 -0.78", "Si 4.73 -2.42 -1.81", "O 4.79 1.96 -2.56", "Si -0.41 5.71 -2.72", "Si 2.57 5.51 -2.21", "Si -2.71 3.96 -1.79", "H 4.65 -4.11 -0.36"]}}, "orbital_levels_from_the_vacuum_eV": {"about": "A thin slab's edges differ from a thick crystal's, and may be those of either face. An empty level within 1.2 eV of the vacuum is left out.", "r²SCAN+rVV10": {"clean_slab_over_the_whole_zone": {"highest_filled": -8.31, "lowest_empty": -1.59}, "free_adsorbate": {"highest_filled": -4.6, "lowest_empty": -2.42}, "with_the_adsorbate_on_the_mesh": {"highest_filled": -5.01, "lowest_empty": -2.08, "shares_of_those_on_the_adsorbate": [0.95, 0.95]}}, "HSE06": {"clean_slab_over_the_whole_zone": {"highest_filled": -9.17, "lowest_empty": -1.4}, "free_adsorbate": {"highest_filled": -4.97, "lowest_empty": -1.92}, "with_the_adsorbate_on_the_mesh": {"highest_filled": -5.39, "lowest_empty": -1.55, "shares_of_those_on_the_adsorbate": [0.95, 0.93]}}}, "notes_on_the_results": {"doubts": ["It counts as whole, but has 4 Sc–C bonds stretched by over 18%, and so has gone part of the way to a reaction."]}, "runs_below": "They are those on the slab with its adsorbate, and any that ran out of memory. The references' had like inputs, and are left out with their warnings. The first steps were stopped after six on purpose, which the DFT code can call a failure.", "run_times": ["relaxations with a learned potential, and not DFT (143 atoms): 57 s on one shared H100.", "search for poses with the learned potential PET-MAD-S 1.6.0 and D3, 2 runs (143 atoms): 1,803 to 1,996 s each on 16 vCPUs (AMD EPYC).", "r²SCAN+rVV10 first steps from several poses in the DFT code, 4 runs (143 atoms): 240 to 458 s each on 8 vCPUs (AMD EPYC).", "r²SCAN+rVV10 relaxation, 6 runs (143 atoms): 146 to 591 s each on 8 vCPUs (AMD EPYC).", "run in the DFT code that needed more memory, 2 runs: 151 to 191 s each on 8 vCPUs (AMD EPYC).", "r²SCAN+rVV10 single point, 2 runs (143 atoms): 129 to 231 s each on 16 vCPUs (AMD EPYC).", "rev-vdW-DF2 and RPBE single points (143 atoms): 76 s on 8 vCPUs (AMD EPYC).", "HSE06 single point (143 atoms): 17 s on one H200.", "ωB97M-V single point (143 atoms): 29 s on one H200."]}